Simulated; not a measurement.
{"series": "Capture at the (+1/0) level of Ag on a group-IV site, in several hosts", "what_changes": "the host", "about": "These values are gathered from the members' own records, and the series may have further members that aren't given here. A pair of members is compared in the methods that have both. The methods disagree on it if two put it in opposite orders, each by more than any stated margin, and it's otherwise too close to tell if one is within that margin. Signs are counted likewise. A percentage is null where the mean size is within the margin. Agreement between methods doesn't show that they're right.", "quantities": [{"quantity": "the level above the valence band, in eV", "methods_and_checks": ["DFT, in supercells of 120 to 224 sites, with the screened hybrid HSE06, r²SCAN with 1/ε∞ of exact exchange (DD-r²SCAN), the middle-range hybrid HISS and plain r²SCAN. Each has its own band edges and its own curves, along the line between the two charges' minima. A small v is a vacancy. HSE06's levels passed their lab check, missing 55 measured ones, mostly in Si, Ge and GaN, by 0.13 eV on average (10% of the gap), while HISS's and r²SCAN's failed it. HSE06's differences within a host missed by 0.14 eV, nearly their own mean size, its only three in oxides were about 0.4 eV too shallow, and no gate oxide or silicon nitride was checked."], "members": [{"member": "Ag_Ge in germanium", "note": "Its own record has further notes.", "HSE06": 0.07, "HISS": 0.07}, {"member": "Ag_Si in SiGe, ordered as zinc blende (the real alloy is random)", "note": "Its own record has further notes.", "HSE06": 0.18, "DD-r²SCAN": 0.16, "HISS": 0.25, "r²SCAN": 0.05}, {"member": "Ag_Si in silicon", "note": "Its own record has further notes.", "HSE06": 0.28, "DD-r²SCAN": 0.26, "HISS": 0.38, "r²SCAN": 0.15}, {"member": "Ag_Si in 3C-SiC", "HSE06": 0.39, "DD-r²SCAN": 0.5, "HISS": 0.51, "r²SCAN": 0.19}, {"member": "Ag_Si in 4H-SiC", "note": "It lies on the hexagonal site of Si.", "DD-r²SCAN": 0.41, "HISS": 0.42}, {"member": "Ag_C in diamond", "note": "Its own record has further notes.", "HSE06": 1.44, "HISS": 1.66, "r²SCAN": 1.08}]}, {"quantity": "the mean of the two charges' relaxation energies, in eV", "methods_and_checks": ["DFT, in supercells of 120 to 224 sites, with the screened hybrid HSE06, r²SCAN with 1/ε∞ of exact exchange (DD-r²SCAN), the middle-range hybrid HISS and plain r²SCAN. Each has its own band edges and its own curves, along the line between the two charges' minima. A small v is a vacancy. These missed their lab check: 20 in HSE06, mostly in GaN, were too large by 0.17 eV on average (53% of their mean), as an offset and not a factor, though changes within a host were good to 28%."], "members": [{"member": "Ag_Ge in germanium", "note": "Its own record has further notes."}, {"member": "Ag_Si in SiGe, ordered as zinc blende (the real alloy is random)", "note": "Its own record has further notes.", "HSE06": 0.05, "HISS": 0.07, "r²SCAN": 0.05}, {"member": "Ag_Si in silicon", "note": "Its own record has further notes.", "HSE06": 0.09, "r²SCAN": 0.03}, {"member": "Ag_Si in 3C-SiC", "HSE06": 0.2, "DD-r²SCAN": 0.2, "HISS": 0.23, "r²SCAN": 0.16}, {"member": "Ag_Si in 4H-SiC", "note": "It lies on the hexagonal site of Si.", "HSE06": 0.21, "DD-r²SCAN": 0.21, "HISS": 0.23, "r²SCAN": 0.16}, {"member": "Ag_C in diamond", "note": "Its own record has further notes.", "HSE06": 0.16, "DD-r²SCAN": 0.16, "r²SCAN": 0.14}]}, {"quantity": "the classical barrier to capturing an electron, in eV, where the level is in the gap and the curves give one under 2.5", "methods_and_checks": ["DFT, in supercells of 120 to 224 sites, with the screened hybrid HSE06, r²SCAN with 1/ε∞ of exact exchange (DD-r²SCAN), the middle-range hybrid HISS and plain r²SCAN. Each has its own band edges and its own curves, along the line between the two charges' minima. A small v is a vacancy. These missed their lab check: half of 16 in HSE06 were 0.12 to 2.3 eV where the measured activation energy is under 0.09, so a high one doesn't show that the real capture is slow."], "members": [{"member": "Ag_Ge in germanium", "note": "Its own record has further notes. HSE06's is over 2.5. r²SCAN's rests on an extended curve."}, {"member": "Ag_Si in SiGe, ordered as zinc blende (the real alloy is random)", "note": "Its own record has further notes. HSE06's is over 2.5."}, {"member": "Ag_Si in silicon", "note": "Its own record has further notes. HSE06's, DD-r²SCAN's and HISS's rest on an extended curve."}, {"member": "Ag_Si in 3C-SiC", "note": "HSE06's is over 2.5."}, {"member": "Ag_Si in 4H-SiC", "note": "It lies on the hexagonal site of Si. HSE06's is over 2.5."}, {"member": "Ag_C in diamond", "note": "Its own record has further notes. HSE06's is over 2.5."}]}, {"quantity": "the classical barrier to capturing a hole, in eV, where the level is in the gap and the curves give one under 2.5", "methods_and_checks": ["DFT, in supercells of 120 to 224 sites, with the screened hybrid HSE06, r²SCAN with 1/ε∞ of exact exchange (DD-r²SCAN), the middle-range hybrid HISS and plain r²SCAN. Each has its own band edges and its own curves, along the line between the two charges' minima. A small v is a vacancy. These missed their lab check: half of 16 in HSE06 were 0.12 to 2.3 eV where the measured activation energy is under 0.09, so a high one doesn't show that the real capture is slow."], "members": [{"member": "Ag_Ge in germanium", "note": "Its own record has further notes. HSE06's, DD-r²SCAN's and r²SCAN's rest on an extended curve.", "HSE06": 0.01, "r²SCAN": 0.0}, {"member": "Ag_Si in SiGe, ordered as zinc blende (the real alloy is random)", "note": "Its own record has further notes. HSE06's and HISS's rest on an extended curve.", "r²SCAN": 0.0}, {"member": "Ag_Si in silicon", "note": "Its own record has further notes. HSE06's is 0.1 to 0.3, by where the extension begins. HISS's rests on an extended curve. In HSE06 the range of the hole's barrier includes an extension from a point at which two orbitals seem to mix, which tends to be too high."}, {"member": "Ag_Si in 3C-SiC", "note": "r²SCAN's rests on an extended curve.", "HSE06": 0.05, "r²SCAN": 0.0}, {"member": "Ag_Si in 4H-SiC", "note": "It lies on the hexagonal site of Si.", "HSE06": 0.01, "DD-r²SCAN": 0.06, "r²SCAN": 0.0}, {"member": "Ag_C in diamond", "note": "Its own record has further notes. HSE06's is over 2.5. r²SCAN's rests on an extended curve."}]}]}